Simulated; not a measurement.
{"property": "capture of carriers at a defect's level", "host": "Hf₀.₅Zr₀.₅O₂ in hafnia's polar orthorhombic form, with Hf and Zr in alternate (001) planes", "formula": "HfZrO4", "space_group": "Pc", "defect": "La on a site of Hf next to an interstitial H", "symbol": "La_Hf–H_i", "level": "(+2/+1)", "series": ["Capture at the levels of La_Hf–H_i in Hf₀.₅Zr₀.₅O₂ in hafnia's polar orthorhombic form, with Hf and Zr in alternate (001) planes", "Capture at the (+2/+1) level of La_Hf in Hf₀.₅Zr₀.₅O₂ in hafnia's polar orthorhombic form, with Hf and Zr in alternate (001) planes, alone and with a neighbouring defect", "Capture at the (+2/+1) level of H_i in Hf₀.₅Zr₀.₅O₂ in hafnia's polar orthorhombic form, with Hf and Zr in alternate (001) planes, alone and with a neighbouring defect"], "method": "Every value is calculated by DFT, and not measured, in our plane-wave PAW DFT code. Each is under its method's name: the screened hybrid HSE06; DD-r²SCAN, which is r²SCAN with a share of 1/ε∞ = 0.205 of unscreened exact exchange; the middle-range hybrid HISS; or plain r²SCAN, whose gap is too narrow. The cell has 144 sites, on r²SCAN's lattice, with one mean-value k-point and smooth cutoffs centred on 510 eV (HSE06 and HISS) and 540 eV (DD-r²SCAN and r²SCAN). Each charge's start came from a search of many sites, shapes and spins in r²SCAN and HSE06, on an earlier build. HSE06 relaxed those starts. To find two states that a downhill path joins, one charge's structure is then given the other charge and relaxed. Each method relaxed both states at those spins, and followed each along the line through the minima, with closed shells kept unpolarised. Lower electronic states were searched for at both minima's structures, and not at the other points. The points take a looser SCF tolerance than the default, which moved a test's energy by under 0.2 meV. Where the carrier leaves its orbital on the defect, the difference of the two curves is extended as a straight line. Levels have Kumagai and Oba's correction (Phys. Rev. B 89, 195205), and count from that method's own band edges. The ions beyond the cell are added, as a second vibration that a point charge displaces, to the relaxation energies, Huang–Rhys factors, light, barriers and cross-sections. Cross-sections follow Alkauskas, Yan and Van de Walle (Phys. Rev. B 90, 075202), on each method's anharmonic curves. All take HSE06's electron–phonon coupling with the bands within 26 meV of the edge, uncorrected for the cell's charge, and a point charge's Sommerfeld factor at HSE06's harmonic mean mass. That analysis is by our own code. There is no spin–orbit coupling, dispersion term, vibrational entropy or narrowing of the gap by vibrations.", "lab_check": {"result": "This kind missed most of the marks that were set before it was compared with measurements. Only its levels passed. The figures are HSE06's, mostly for Si, Ge and GaN, and no gate oxide or silicon nitride was checked.", "levels": "Passed in HSE06 and DD-r²SCAN, and missed in the other two. 55 of 57 were found, and missed by 0.13 eV on average (10% of the gap), and by up to 0.67. DD-r²SCAN's missed by 0.13, HISS's by 0.18 and r²SCAN's by 0.28. Differences within a host missed by 0.14 eV, which is 90% of their mean size, though those over 0.2 eV had the right sign in 93% of pairs. The only three in oxides (Ga₂O₃ and ZnO) were all about 0.4 eV too shallow (34 to 71% of their depth). HSE06's gaps of GaN and AlN are 8% too narrow, and the other hybrids' 5 to 16% too wide. Oxides' gaps may be further off.", "relaxation_energies": "Missed. 20 were too large by 0.17 eV on average (53% of the measured mean), as an offset and not a factor, and the other hybrids' were larger still. In GaN about 0.07 eV of that comes from how the measured ones are defined. Changes within a host were good to 28%, and those over 0.1 eV had the right sign in 96% of pairs. Ten phonon energies were 37% too low, largely as they leave out the ions beyond the cell.", "light": "Missed. All 16 energies were too low, by 0.45 eV on average (17%; DD-r²SCAN's missed by 12% and HISS's by 11%) and by up to 1.3 in ZnO, though changes over 0.2 eV within a host all had the right sign. Ten widths in GaN were within 11% on average, but their order was unreliable.", "cross_sections": "Missed badly. 30 of 44 got a value. The 16 that release under three times their relaxation energy were off by a median factor of 10, and by up to 10⁵. The other 14 were off by a median factor of about 6,000, and by up to 10¹⁰ or more, nearly all too low, as were all 7 at attractive centres.", "barriers": "Missed. The cross-sections' own had a value for only 11, which missed by 0.02 eV on average, or as much as their size. Of the 16 classical barriers on the curves, 8 were under 0.1 eV, and the rest were 0.12 to 2.3 eV. So a high barrier or a small cross-section here doesn't show that the real capture is slow."}, "known_error": "A random sample, of 69 levels of 25 defects, was repeated in HSE06 in a cell about twice as large, at one k-point. In gaps over 2 eV the levels moved by 0.3% of the gap on average, the relaxation energies by 1.5% of their mean and the barriers by 5% of theirs. In narrower gaps those were 1.3%, 7% and 27%, the last mostly in a few cases. Cross-sections typically moved under twofold, but at worst by over 10⁵ (in Ge). By the later, fuller set of those repeats, about one in nine distances between the minima, and one in seven Huang–Rhys factors, moved by 10% or more. Searching 26 crossings in all coordinates changed their barriers by about 20% of their mean, and lowered 5 by over 0.1 eV. In a small cell, VASP's HSE06 repeated 172 sums of the two relaxation energies to 0.3% of their mean in the wider gaps, and to 0.5% in the narrower. In one more it ended in another electronic state, and was 55% higher. A barrier that rests on an extended curve is rough. Searching 61 defects again, with three times the random moves, found a lower state at 7 of their 183 stable charges (4%).", "definitions": "Q is the mass-weighted distance along the straight line from the higher charge's minimum (x = 0) to the lower's (x = 1). A charge's relaxation energy is its energy at the other's structure above its own minimum. Its phonon energy is from the cell's curvature along Q about that minimum, and its Huang–Rhys factor counts the phonons in its relaxation. A barrier on the curves is the least classical energy at which the two states meet, with the carrier at its band's edge. Tunnelling or a crossing off the line can make a real activation energy far lower, and a repulsive centre's field adds to it. Marcus's is (released − λ)²/4λ, for the mean relaxation energy λ, where the two are within twofold. A capture is inverted if it releases more than the final charge's relaxation energy. Light's energies are vertical ones, between the level and that band's edge. They're given where they lie in the gap and both charges keep the carrier on the defect, and don't show that it glows. A width is at half height, for a Gaussian. It takes one vibration along the line for all those in the cell, and so is narrower than they would give wherever soft and stiff ones both take part. A cross-section is for direct capture by many phonons alone, into one final structure, and is the coefficient over √(3kT/m), with the density-of-states mass. It leaves out capture through excited or hydrogen-like states, other vibrations, Auger capture and light, so a real one can be far larger. The carrier is taken to be in its band, though many oxides trap holes by themselves. A host's atom between the sites, with an empty site beside it, has sometimes just swung aside by about 1 Å, with its bonds whole. A small v is a vacancy.", "notes_with_values_in_HSE06_unless_they_name_another_method": ["In this host HSE06 traps a hole with no defect, about 0.35 eV from its band's edge. So a defect binds one only by as much as its level is deeper than that.", "Some of these results are doubtful; see the notes after them."], "band_gap_eV": {"HSE06": 5.62, "DD-r²SCAN": 6.33, "HISS": 6.49, "r²SCAN": 4.47}, "level_above_valence_band_eV": {"HSE06": 0.47, "DD-r²SCAN": 0.83, "HISS": 0.89, "r²SCAN": -0.1}, "distance_between_the_minima_u½Å": {"HSE06": 3.16, "DD-r²SCAN": 3.24, "HISS": 3.37, "r²SCAN": 2.77}, "longest_move_of_an_atom_Å": {"HSE06": 0.23, "DD-r²SCAN": 0.22, "HISS": 0.18, "r²SCAN": 0.19}, "part_of_each_relaxation_energy_from_ions_beyond_the_cell_eV": 0.29, "states": [{"charge": 2, "net_spin_μB": 2, "structure_in_HSE06": "One H lies between the sites, with 1 O at 0.97 Å. One La lies on a 7-fold site of Hf, with 8 O at 2.29 to 3.01 Å and 1 H at 2.90 Å. Those two atoms are 2.90 Å apart.", "relaxation_is_a_rough_one_from_an_extended_curve_in": "HSE06, DD-r²SCAN, HISS and r²SCAN", "relaxation_energy_eV": {"HSE06": 1.05, "DD-r²SCAN": 1.14, "HISS": 1.31, "r²SCAN": 0.72}, "phonon_energy_meV": {"HSE06": 28, "DD-r²SCAN": 28, "HISS": 28, "r²SCAN": 23}, "Huang_Rhys_factor": {"HSE06": 31.0, "DD-r²SCAN": 34.0, "HISS": 40.0, "r²SCAN": 22.0}}, {"charge": 1, "net_spin_μB": 1, "structure_in_HSE06": "One H lies between the sites, with 1 O at 0.97 Å. One La lies on a 7-fold site of Hf, with 8 O at 2.30 to 2.95 Å and 1 H at 2.92 Å. Those two atoms are 2.92 Å apart.", "relaxation_energy_eV": {"HSE06": 1.43, "DD-r²SCAN": 1.43, "HISS": 1.47, "r²SCAN": 0.9}, "phonon_energy_meV": {"HSE06": 30, "DD-r²SCAN": 30, "HISS": 30, "r²SCAN": 29}, "Huang_Rhys_factor": {"HSE06": 41.0, "DD-r²SCAN": 41.0, "HISS": 43.0, "r²SCAN": 25.0}}], "electron_capture": {"reaction": "La_Hf–H_i(+2) + e⁻ → La_Hf–H_i(+1)", "centre": "attractive", "energy_released_eV": {"HSE06": 5.15, "DD-r²SCAN": 5.5, "HISS": 5.6, "r²SCAN": 4.57}, "barrier_rests_on_an_extended_curve_in": "HSE06, DD-r²SCAN, HISS and r²SCAN", "barrier_on_the_curves_eV": {"DD-r²SCAN": "over 2.5", "HISS": "over 2.5", "r²SCAN": "over 2.5"}, "Marcus's_barrier_eV": {"HSE06": "over 2.5", "DD-r²SCAN": "over 2.5", "HISS": "over 2.5", "r²SCAN": "over 2.5"}, "emitted_light_eV": {"HSE06": 3.72, "DD-r²SCAN": 4.07, "HISS": 4.13, "r²SCAN": 3.66}, "its_width_at_0_K_eV": {"HSE06": 0.59, "DD-r²SCAN": 0.58, "HISS": 0.57, "r²SCAN": 0.43}, "doubts_on_the_cross_section": "In HSE06 the capture releases over three times its relaxation energy, where one vibration gives far too little, and other routes usually take over. An attractive centre often captures much faster through its hydrogen-like states.", "direct_multiphonon_cross_section_at_300_K_cm²": {"HSE06": "under 1e-24", "DD-r²SCAN": "under 1e-24", "HISS": "under 1e-24", "r²SCAN": "under 1e-24"}, "in_HSE06": {"coupling_eV_per_u½Å": 0.011, "coupling_taken_at": "La_Hf–H_i(+2)", "Sommerfeld_factor_at_300_K": 18.0}}, "hole_capture": {"reaction": "La_Hf–H_i(+1) + h⁺ → La_Hf–H_i(+2)", "centre": "repulsive", "energy_released_eV": {"HSE06": 0.47, "DD-r²SCAN": 0.83, "HISS": 0.89, "r²SCAN": -0.1}, "barrier_rests_on_an_extended_curve_in": "DD-r²SCAN, HISS and r²SCAN", "barrier_on_the_curves_eV": {"DD-r²SCAN": 0.02, "HISS": 0.04}, "Marcus's_barrier_eV": {"HSE06": 0.12, "DD-r²SCAN": 0.04, "HISS": 0.04, "r²SCAN": 0.26}, "absorbed_light_that_frees_the_carrier_eV": {"HSE06": 1.9, "DD-r²SCAN": 2.26, "HISS": 2.36, "r²SCAN": 0.8}, "direct_multiphonon_cross_section_at_300_K_cm²": {"HSE06": 1.8e-17, "DD-r²SCAN": 3e-16, "HISS": 1.8e-16, "r²SCAN": 2e-20}, "its_range_among_the_hybrids_in_decades": 1.2, "in_HSE06": {"coupling_eV_per_u½Å": 0.036, "coupling_taken_at": "La_Hf–H_i(+2)", "Sommerfeld_factor_at_300_K": 0.016, "coefficient_at_300_K_cm³_per_s": 1.4e-10, "cross_section_cm²": {"150 K": 1.5e-18, "450 K": 6.2e-17}, "its_activation_energy_near_300_K_eV": 0.09}}, "agreement_between_methods": {"the_level_lies": {"in the gap's lower half": "HSE06, DD-r²SCAN and HISS", "outside the gap": "r²SCAN"}, "the_lower_barrier_on_the_curves_is": {"the hole's": "HSE06, DD-r²SCAN, HISS and r²SCAN"}, "the_electron's_capture_is": {"inverted": "HSE06, DD-r²SCAN, HISS and r²SCAN"}, "the_hole's_capture_is": {"not inverted": "HSE06, DD-r²SCAN, HISS and r²SCAN"}, "range_of_λ_among_the_hybrids_as_percent_of_its_mean": 12}, "atoms_in_HSE06": {"orbital_that_takes_the_carrier": "By Löwdin's projections at x = 0.5 and one k-point, which can make like atoms differ, it has 45% on O12 (mostly p), 30% on O9 (mostly p) and 5% on O15 (mostly p), and 13% on the half of the atoms that is furthest from the defect.", "bonds_and_near_distances_that_change_most_Å_from_+2_to_+1": ["O9–O12 2.29 → 2.66", "O9–La1 2.488 → 2.350", "O12–Zr3 2.240 → 2.107", "O11–La1 3.343 → 3.439", "O12–Hf3 2.129 → 2.040", "Hf2–O14 2.141 → 2.227", "Zr2–O13 2.180 → 2.257"], "columns": "atom | place at x = 0, in Å from the defect's middle | move to x = 1, in Å | moments at x = 0 and 1, in μB | Bader charges likewise", "nearest_atoms": ["H1 | 0.01 -1.44 -0.15 | 0.00 -0.01 -0.02 | 0.00 0.00 | 0.58 0.58", "La1 | -0.01 1.44 0.15 | -0.04 0.01 0.02 | 0.07 0.05 | 2.20 2.20", "O1 | -0.71 -2.00 -0.47 | -0.01 -0.01 0.01 | 0.00 0.00 | -1.32 -1.32", "O2 | 1.21 -0.17 -1.19 | -0.03 -0.02 0.01 | 0.00 0.00 | -1.39 -1.39", "O3 | 1.82 -2.77 -0.52 | 0.00 0.00 0.01 | 0.00 0.00 | -1.38 -1.38", "O4 | -1.42 0.21 1.48 | -0.02 -0.02 0.03 | 0.01 0.00 | -1.36 -1.37", "O5 | -0.83 3.45 -0.62 | -0.03 0.01 -0.02 | 0.49 0.48 | -1.04 -1.04", "O6 | 0.67 2.38 2.18 | -0.01 -0.02 0.04 | 0.00 0.00 | -1.34 -1.34", "Zr1 | -0.24 -0.99 -2.52 | 0.00 0.00 0.00 | 0.00 0.00 | 2.73 2.72", "O7 | 1.34 -0.09 1.46 | -0.01 0.00 0.01 | 0.02 0.01 | -1.37 -1.37", "O8 | -1.62 0.18 -1.21 | -0.01 -0.01 0.00 | 0.00 0.00 | -1.38 -1.38", "Hf1 | 0.14 -3.87 0.17 | 0.00 -0.01 0.02 | 0.00 0.00 | 2.78 2.77", "O9 | 2.14 2.40 -0.64 | -0.23 0.02 -0.04 | 0.37 0.00 | -1.14 -1.36", "O10 | 0.58 -2.77 1.96 | 0.00 0.00 0.01 | 0.00 0.00 | -1.37 -1.37", "O11 | 0.60 2.29 -3.02 | -0.02 0.02 -0.08 | 0.01 0.00 | -1.36 -1.36", "Zr2 | 2.44 1.28 -2.45 | -0.05 0.04 0.05 | 0.00 0.00 | 2.75 2.75", "Hf2 | 2.71 4.16 0.20 | 0.02 -0.12 -0.06 | -0.01 0.00 | 2.77 2.77", "O12 | 4.36 2.94 -0.58 | 0.13 0.08 0.01 | 0.52 0.00 | -1.04 -1.37", "Hf3 | 5.37 1.22 0.16 | -0.02 0.10 -0.02 | 0.00 0.00 | 2.79 2.79", "Zr3 | 5.01 4.00 -2.44 | 0.01 -0.03 0.07 | 0.01 0.00 | 2.74 2.74", "O13 | 3.96 0.31 -3.68 | 0.00 0.01 0.01 | 0.00 0.00 | -1.38 -1.38", "O14 | 3.96 5.40 1.41 | 0.00 -0.01 0.00 | 0.00 0.00 | -1.38 -1.39", "O15 | 7.00 2.34 -0.60 | 0.09 -0.02 0.01 | 0.03 0.00 | -1.37 -1.38"]}, "curves_in_HSE06": {"columns": "x | Q in u½Å | the cell's energy in eV above its own minimum, of La_Hf–H_i(+2) | of La_Hf–H_i(+1). Brackets mark a point that the curve leaves out, as one charge's electrons are changing their state there or before it, and a dash one that wasn't obtained.", "points": ["-1.50 | -4.73 | 2.633 | –", "-1.14 | -3.60 | 1.427 | –", "-0.78 | -2.45 | 0.622 | –", "-0.40 | -1.28 | 0.159 | (1.476)", "0.00 | 0.00 | 0.000 | 1.142", "0.25 | 0.79 | 0.055 | 0.636", "0.50 | 1.58 | 0.209 | 0.280", "0.75 | 2.37 | 0.437 | 0.069", "1.00 | 3.16 | (0.649) | 0.000", "1.35 | 4.28 | (0.768) | 0.137", "1.75 | 5.51 | (1.198) | 0.597", "2.15 | 6.78 | (1.966) | 1.398", "2.57 | 8.11 | (3.130) | 2.600"]}, "host_crystal": {"primitive_cell_Å": ["0.0000 5.0511 0.0000", "-0.0077 0.0000 5.0781", "5.2654 0.0000 -0.0080"], "supercell_matrix": [[-2, 1, -1], [1, -2, -1], [-1, -2, 1]], "nearest_image_Å": 12.5, "means_over_directions_in_r²SCAN": {"optical_permittivity": 4.88, "static_permittivity": 23.6, "mean_longitudinal_optical_phonon_meV": 83}, "masses_of_one_band_and_valley_in_HSE06": {"electron": {"density_of_states": 1.8, "harmonic_mean": 1.8}, "hole": {"density_of_states": 2.5, "harmonic_mean": 1.7}}}, "notes_on_the_results": {"notes_with_values_in_HSE06_unless_they_name_another_method": ["The search for starts, in HSE06 or r²SCAN, met a state well under its own lowest La_Hf–H_i(+2), at this charge or another, in which the host had rearranged further or another defect had formed. That state wasn't taken as a start.", "The search for starts, in HSE06 or r²SCAN, met a state well under its own lowest La_Hf–H_i(+1), at this charge or another, in which the host had rearranged further or another defect had formed. That state wasn't taken as a start.", "In the search for starts this pair at +2 lay above its separated parts at every Fermi level, so there it isn't bound, and would last only while they can't move.", "In r²SCAN the level lies outside the gap, so one of the two charges would give up its carrier to a band.", "With no defect, this host traps two holes in HSE06 as an O–O bond, and this level is little deeper than that, if at all. "]}, "run_times": ["HSE06 relaxation and search for lower electronic states in our DFT code, 3 runs (145 atoms): 36 to 40 s each on one H100.", "HSE06 in our DFT code: both charges' relaxations, the points of both curves, and the searches for lower electronic states (145 atoms): 283 s on one H100.", "HSE06 relaxation of the perfect supercell, and band edges in the primitive cell, in our DFT code (144 atoms): 24 s on one H200.", "HSE06 electron–phonon couplings with the band edges in our DFT code (145 atoms): 102 s on one H100.", "DD-r²SCAN in our DFT code: both charges' relaxations, the points of both curves, and the searches for lower electronic states (145 atoms): 314 s on one H100.", "DD-r²SCAN relaxation of the perfect supercell, and band edges in the primitive cell, in our DFT code (144 atoms): 24 s on one H200.", "HISS in our DFT code: both charges' relaxations, the points of both curves, and the searches for lower electronic states (145 atoms): 330 s on one H100.", "HISS relaxation of the perfect supercell, and band edges in the primitive cell, in our DFT code (144 atoms): 34 s on one H200.", "r²SCAN in our DFT code: both charges' relaxations, the points of both curves, and the searches for lower electronic states (145 atoms): 1,535 s on 32 vCPUs (AMD EPYC 9755).", "r²SCAN relaxation of the perfect supercell, and band edges in the primitive cell, in our DFT code (144 atoms): 17 s on 32 vCPUs (AMD EPYC)."]}